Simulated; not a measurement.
{"formula": "HfZrO4", "space_group": "P2_1", "property": "Raman spectrum", "method": {"name": "harmonic modes at Γ, from force constants, Born charges and Raman tensors by perturbation theory in r²SCAN, with Placzek's formula for a powder's areas at 532 nm and 300 K, off resonance", "program": "The DFT code, with our own scripts for the modes, their symmetries and their areas", "known_error": "In our tests on 40 insulators, half of 110 measured Raman lines were met within 1.4%, and nine in ten within 7%; the line of largest area was the one that is measured strongest in 8 of 10 crystals (whose spectra we took from memory), and no efficiency was set against a measured one."}, "notes": ["Strongest means of largest area. Widths aren't calculated, and a narrow line may stand taller.", "The values leave out spin–orbit coupling.", "The remaining notes are on the crystal's structure and ground state.", "The gap in r²SCAN is typically 20 to 30% too narrow, by our tests."], "caution": "Some of these results are doubtful; see the notes after them.", "values": {"lines_allowed_by_symmetry": 33, "strongest_line_cm-1": 123, "strongest_line_percent_of_area": 10, "strongest_line_efficiency_1e-9_per_cm_per_sr": 69, "total_efficiency_1e-9_per_cm_per_sr": 730, "lines": [{"frequency_cm-1": 123, "symmetry": "A", "area_percent_of_strongest": 100, "kinetic_energy_and_motion": "Hf 46%, O 45%"}, {"frequency_cm-1": 136, "symmetry": "A", "area_percent_of_strongest": 32, "kinetic_energy_and_motion": "Hf 75%"}, {"frequency_cm-1": 144, "symmetry": "B", "area_percent_of_strongest": 12, "kinetic_energy_and_motion": "Hf 57%, Zr 36%"}, {"frequency_cm-1": 156, "symmetry": "A", "area_percent_of_strongest": 32, "kinetic_energy_and_motion": "Hf 52%, O 26%, Zr 23%"}, {"frequency_cm-1": 162, "symmetry": "B", "area_percent_of_strongest": 7, "kinetic_energy_and_motion": "Hf 55%, Zr 42%"}, {"frequency_cm-1": 168, "symmetry": "A", "area_percent_of_strongest": 36, "kinetic_energy_and_motion": "Zr 54%, Hf 36%"}, {"frequency_cm-1": 188, "symmetry": "A", "area_percent_of_strongest": 37, "kinetic_energy_and_motion": "Zr 80%, O 16%"}, {"frequency_cm-1": 226, "symmetry": "B", "area_percent_of_strongest": 5, "kinetic_energy_and_motion": "O 83%"}, {"frequency_cm-1": 255, "symmetry": "B", "area_percent_of_strongest": 5, "kinetic_energy_and_motion": "O 77%"}, {"frequency_cm-1": 274, "symmetry": "B", "area_percent_of_strongest": 17, "kinetic_energy_and_motion": "Zr 39%, O 33%, Hf 29%"}, {"frequency_cm-1": 285, "symmetry": "A", "area_percent_of_strongest": 68, "kinetic_energy_and_motion": "O 68%, Zr 23%"}, {"frequency_cm-1": 296, "symmetry": "B", "area_percent_of_strongest": 16, "kinetic_energy_and_motion": "O 55%, Zr 39%"}, {"frequency_cm-1": 305, "symmetry": "A", "area_percent_of_strongest": 19, "kinetic_energy_and_motion": "O 92%"}, {"frequency_cm-1": 318, "symmetry": "A", "area_percent_of_strongest": 61, "kinetic_energy_and_motion": "O 73%, Zr 19%; stretches Zr–O and Hf–O"}, {"frequency_cm-1": 321, "symmetry": "B", "area_percent_of_strongest": 36, "kinetic_energy_and_motion": "O 73%, Zr 21%; stretches Zr–O"}, {"frequency_cm-1": 332, "symmetry": "B", "area_percent_of_strongest": 29, "kinetic_energy_and_motion": "O 70%, Zr 23%; stretches Hf–O"}, {"frequency_cm-1": 348, "symmetry": "A", "area_percent_of_strongest": 50, "kinetic_energy_and_motion": "O 51%, Zr 38%"}, {"frequency_cm-1": 368, "symmetry": "A", "area_percent_of_strongest": 86, "kinetic_energy_and_motion": "O 99%; stretches Hf–O and Zr–O"}, {"frequency_cm-1": 379, "symmetry": "B", "area_percent_of_strongest": 10, "kinetic_energy_and_motion": "O 84%; stretches Hf–O and Zr–O"}, {"frequency_cm-1": 394, "symmetry": "B", "area_percent_of_strongest": 11, "kinetic_energy_and_motion": "O 83%, Zr 15%; stretches Zr–O"}, {"frequency_cm-1": 402, "symmetry": "A", "area_percent_of_strongest": 21, "kinetic_energy_and_motion": "O 98%"}, {"frequency_cm-1": 452, "symmetry": "A", "area_percent_of_strongest": 42, "kinetic_energy_and_motion": "O 95%; stretches Zr–O and Hf–O"}, {"frequency_cm-1": 475, "symmetry": "B", "area_percent_of_strongest": 18, "kinetic_energy_and_motion": "O 100%; stretches Zr–O and Hf–O"}, {"frequency_cm-1": 478, "symmetry": "A", "area_percent_of_strongest": 15, "kinetic_energy_and_motion": "O 100%; stretches Hf–O and Zr–O"}, {"frequency_cm-1": 521, "symmetry": "B", "area_percent_of_strongest": 15, "kinetic_energy_and_motion": "O 98%"}, {"frequency_cm-1": 545, "symmetry": "B", "area_percent_of_strongest": 74, "kinetic_energy_and_motion": "O 99%; stretches Hf–O and Zr–O"}, {"frequency_cm-1": 573, "symmetry": "A", "area_percent_of_strongest": 17, "kinetic_energy_and_motion": "O 99%; stretches Zr–O"}, {"frequency_cm-1": 584, "symmetry": "A", "area_percent_of_strongest": 39, "kinetic_energy_and_motion": "O 99%; stretches Hf–O"}, {"frequency_cm-1": 625, "symmetry": "B", "area_percent_of_strongest": 45, "kinetic_energy_and_motion": "O 98%; stretches Hf–O and Zr–O"}, {"frequency_cm-1": 647, "symmetry": "A", "area_percent_of_strongest": 73, "kinetic_energy_and_motion": "O 99%; stretches Hf–O and Zr–O"}, {"frequency_cm-1": 673, "symmetry": "A", "area_percent_of_strongest": 13, "kinetic_energy_and_motion": "O 100%; stretches Hf–O and Zr–O"}, {"frequency_cm-1": 689, "symmetry": "B", "area_percent_of_strongest": 9, "kinetic_energy_and_motion": "O 100%; stretches Zr–O and Hf–O"}, {"frequency_cm-1": 733, "symmetry": "B", "area_percent_of_strongest": 1, "kinetic_energy_and_motion": "O 99%; stretches Hf–O and Zr–O"}], "optical_modes_by_where_symmetry_allows_them": {"Raman and infrared": "17A + 16B"}, "mean_electronic_permittivity": 4.87}, "structure": {"cell": {"a": 5.051, "b": 5.078, "c": 5.267, "beta": 90.03}, "sites": [["Hf", "2a", 0.2324, 0, 0.032], ["Zr", "2a", 0.2341, 0.5011, 0.4687], ["O", "2a", 0.0367, 0.2498, 0.7327], ["O", "2a", 0.0386, 0.7501, 0.7709], ["O", "2a", 0.428, 0.1387, 0.3662], ["O", "2a", 0.4338, 0.6433, 0.133]], "relaxed_in": "r²SCAN", "starting_structure": "an ordered model of a disordered alloy, made by putting other elements into a structure from the Materials Project or the Crystallography Open Database and relaxing it with the learned potential PET-OMat"}, "ground_state": {"method": "r²SCAN", "program": "dft", "energy_above_hull_meV_per_atom": 19, "magnetic_order": "none"}, "notes_on_the_results": {"notes": ["The line at 368 cm⁻¹ is 86% as strong as the strongest, so a small error could make them change places.", "Polar modes are given at their transverse frequencies, with only the Raman area that is scattered within about 15 cm⁻¹ of those. Their longitudinal and oblique waves scatter at other frequencies, up to 790 cm⁻¹, and are left out of the lines, the total and the shares.", "A separate calculation of its harmonic spectrum, by frozen waves, found no imaginary mode at its own wavevectors."]}, "run_times": {"this_property": ["r²SCAN DFPT Γ-point phonons, permittivity and Born charges with their ground state (12 atoms, 90 k-points, 90-point k-mesh for the density and further k-points of its own for the field's response): 1.8 min on 4 vCPUs (Intel Xeon 6975P-C).", "r²SCAN DFPT Raman tensors and χ⁽²⁾ with their ground state (12 atoms, 3×3×3 k-mesh, 4×4×4 k-mesh for the density and further k-points of its own for the field's response): 33 s on 16 vCPUs (AMD EPYC).", "Together these used 16 vCPU-minutes."]}}